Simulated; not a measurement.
{"formula": "YAg2SnS4", "space_group": "I-4m2", "property": "Bader charges", "method": {"name": "r²SCAN, with Bader's analysis of the density", "program": "our DFT code", "known_error": "In our tests on over 100 crystals, our DFT code's and VASP's mean charges of an element differed by 0.01 e in the median, and by about 0.3 e at most, in perchlorates, where our DFT code's match a calculation with all the electrons."}, "notes": ["Sites are numbered by element in the order of the structure's list, and are given only where an element's atoms differ by 0.05 e or more.", "A Bader charge is not an oxidation state: in a salt it's usually smaller, and in an alloy it also counts how the atoms share the space.", "Our own script averages the atoms' charges, and gives any maximum of the density on a bond between two like atoms of a non-metal or metalloid to those atoms.", "Electrons between the atoms, as in an electride, count as an atom's unless the density has a maximum there.", "The values leave out spin–orbit coupling."], "structure": {"cell": {"a": 5.429, "c": 11.529}, "sites": [["Ag", "2a", 0, 0, 0], ["Ag", "2c", 0, 0.5, 0.25], ["Y", "2b", 0, 0, 0.5], ["Sn", "2d", 0, 0.5, 0.75], ["S", "4e", 0, 0, 0.2599], ["S", "4f", 0, 0.5, 0.5111]], "relaxed_in": "r²SCAN", "starting_structure": "a calculated one from the Alexandria database"}, "values": {"mean_charges_e": {"Ag": 0.48, "Y": 2.06, "Sn": 1.3, "S": -1.08}, "charges_of_unlike_sites_e": {"S1": -1.02, "S2": -1.14}, "mean_basin_volumes_Å3": {"Ag": 19.1, "Y": 14.2, "Sn": 18.2, "S": 24.9}}, "ground_state": {"method": "r²SCAN", "program": "our DFT code", "energy_above_hull_meV_per_atom": 50, "magnetic_order": "none"}, "notes_on_the_results": {"notes": ["The remaining notes are on the crystal's structure and ground state.", "The crystal's relaxation began in space group Imm2 with 8 atoms in the primitive cell, and ended within 0.03 Å of the higher symmetry of space group I-4m2."]}, "run_times": {"this_property": ["Our DFT code, r²SCAN single point with Bader charges (8 atoms, 600 k-points): 44 s on 4 vCPUs (Intel Xeon)."]}}